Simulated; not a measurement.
{"material": "amorphous Zn₀.₆Dy₀.₄O₀.₈₇N₀.₂₂ on Ge", "family": "amorphous insulators on silicon, germanium and other cubic channels", "design": {"channel": "Ge", "host": "Zn", "guest": "Dy", "share": 0.4, "nitrogen": 0.2}, "what": "one periodic stack of amorphous Zn₀.₆Dy₀.₄O₀.₈₇N₀.₂₂ and Ge(001), with two interfaces", "formula": "Dy28Zn42Ge88N18O73", "method": "A stack is periodic, with two abrupt interfaces on Ge(001), and has no native oxide, interlayer, hydrogen or fixed charge. The insulator has just enough extra anions to take the electrons of the faces' cut bonds. The insulator was melted and quenched between the faces by the learned potential PET-MAD, with every mass set to 25 u, under restraints that keep the channel whole, its back bonds free of anions, the anions apart and the film unpolarised. Then r²SCAN relaxed it for up to about eight steps at one k-point, with the channel's inner planes held, and lined up the two sides by the potentials at their atoms. The insulator's edges are medians over 6 cells of the glass alone, which PET-MAD quenched and r²SCAN relaxed. They are from PBE0 with 1/ε∞ of exact exchange, in one snapshot of PET-MAD's zero-point and 300 K vibrations. The channel's edges are HSE06's at r²SCAN's lattice, with the valence edge raised as spin–orbit coupling raises r²SCAN's. The code is our DFT code, but for the channel's lattice and spin–orbit shift and the glass's ε∞, which are VASP's.", "check_against_measurements": {"summary": "This method failed its check, against internal photoemission from one group on 12 channels and photoemission from seven groups on silicon. Between channels, a change in the insulator's conduction edge over the channel's valence edge was 0.68 eV off (root mean square), where 0.5 was allowed and predicting no change gives 0.70. A change of insulator was 0.69 eV off for electrons, against 0.64, and 0.87 for holes, against 0.92. Without silica, both were about twice as far off as predicting no change. Against internal photoemission, the conduction edges of insulators other than silica lay 0.5 eV too low on silicon, on average, and 0.5 eV too high on germanium. Barriers for holes were 0.7 eV too high on average, and Al₂O₃'s and HfO₂'s on silicon 0.9 to 2.3 eV too high. Nine of the alloy channels weren't compared, SiGe among them. The channel's gap, which the barrier for electrons subtracts, is unchecked, as are the density, the permittivity and the bonds.", "properties": {}}, "known_limit": "Where our DFT code holds a lanthanide's 4f shell in the core, it uses pslibrary's PAW files with an added f projector. That projector was set by agreement with VASP, so a repeat in VASP isn't wholly independent.", "caveats": ["The potential feels no long-range field, and it sets where the ions near the interface end up, and so the interface's dipole. Melting eight pairs again in r²SCAN moved their mean barriers by up to 0.7 eV, and the standard errors leave that out.", "A stack has a gap if r²SCAN gives it over 0.3 eV at its one k-point. The others are averaged in, and the mean is unsound if they are the majority.", "The learned potential treated Dy as Y. DFT has Dy with its 4f shell in the core, so the edges leave out any 4f levels.", "By our own rule, a cell is partly crystallised if its cations' strongest Bragg peak is over half a perfect crystal's. Glassy ones have 0.15 to 0.4 of it, and some lie between.", "The hybrid's gaps of these glasses can miss those of real films by about 2 eV either way. Silica's is 9.9 eV against a measured 8.9 (Afanas'ev and Stesmans, 2000)."], "this_stack": {"electron_barrier_ev": 0.168, "hole_barrier_ev": 2.349, "r2scan_gap_at_one_k_point_ev": 0.332}, "mean_of_all_stacks": {"electron_barrier_ev": 0.892, "hole_barrier_ev": 1.624, "percent_with_a_gap": 80.0}, "partly_crystallised": false, "strongest_bragg_peak_of_the_cations": 0.212, "mean_atom_of_the_channel_faces": {"bonds_to_insulator_anions": 2.0, "bonds_to_insulator_cations": 0.25, "bonds_along_the_face": 0.0, "share_with_under_four_bonds": 0.0}, "largest_force_left_ev_angstrom": 0.047, "quench_ps": 14.7, "structure_from_learned_potential": {"lattice_angstrom": [[11.361, 0.0, 0.0], [0.0, 11.361, 0.0], [0.0, 0.0, 34.568]], "sites_fractional": [["Ge", 0.0215, 0.0186, 0.4221], ["Ge", 0.2297, 0.2399, 0.4202], ["Ge", 0.0205, 0.5344, 0.4134], ["Ge", 0.2396, 0.7308, 0.4075], ["Ge", 0.5065, 0.0213, 0.4158], ["Ge", 0.7305, 0.2293, 0.4039], ["Ge", 0.5343, 0.5301, 0.4176], ["Ge", 0.7276, 0.7393, 0.4075], ["Ge", 0.1263, 0.3789, 0.3735], ["Ge", 0.3696, 0.1369, 0.3749], ["Ge", 0.1243, 0.8833, 0.374], ["Ge", 0.3867, 0.6206, 0.371], ["Ge", 0.6186, 0.3838, 0.3712], ["Ge", 0.8862, 0.1175, 0.3697], ["Ge", 0.6076, 0.8761, 0.3697], ["Ge", 0.8784, 0.6329, 0.3695], ["Ge", 0.0038, 0.2535, 0.3299], ["Ge", 0.2515, 0.0049, 0.3316], ["Ge", 0.0034, 0.7573, 0.3297], ["Ge", 0.253, 0.4982, 0.3308], ["Ge", 0.4978, 0.2524, 0.3303], ["Ge", 0.7487, 0.9965, 0.3301], ["Ge", 0.4965, 0.7484, 0.3277], ["Ge", 0.7532, 0.5013, 0.3299], ["Ge", 0.125, 0.125, 0.2876], ["Ge", 0.375, 0.375, 0.2876], ["Ge", 0.125, 0.625, 0.2876], ["Ge", 0.375, 0.875, 0.2876], ["Ge", 0.625, 0.125, 0.2876], ["Ge", 0.875, 0.375, 0.2876], ["Ge", 0.625, 0.625, 0.2876], ["Ge", 0.875, 0.875, 0.2876], ["Ge", 0.0, 0.0, 0.2465], ["Ge", 0.25, 0.25, 0.2465], ["Ge", 0.0, 0.5, 0.2465], ["Ge", 0.25, 0.75, 0.2465], ["Ge", 0.5, 0.0, 0.2465], ["Ge", 0.75, 0.25, 0.2465], ["Ge", 0.5, 0.5, 0.2465], ["Ge", 0.75, 0.75, 0.2465], ["Ge", 0.125, 0.375, 0.2054], ["Ge", 0.375, 0.125, 0.2054], ["Ge", 0.125, 0.875, 0.2054], ["Ge", 0.375, 0.625, 0.2054], ["Ge", 0.625, 0.375, 0.2054], ["Ge", 0.875, 0.125, 0.2054], ["Ge", 0.625, 0.875, 0.2054], ["Ge", 0.875, 0.625, 0.2054], ["Ge", 0.0, 0.25, 0.1643], ["Ge", 0.25, 0.0, 0.1643], ["Ge", 0.0, 0.75, 0.1643], ["Ge", 0.25, 0.5, 0.1643], ["Ge", 0.5, 0.25, 0.1643], ["Ge", 0.75, 0.0, 0.1643], ["Ge", 0.5, 0.75, 0.1643], ["Ge", 0.75, 0.5, 0.1643], ["Ge", 0.125, 0.125, 0.1232], ["Ge", 0.375, 0.375, 0.1232], ["Ge", 0.125, 0.625, 0.1232], ["Ge", 0.375, 0.875, 0.1232], ["Ge", 0.625, 0.125, 0.1232], ["Ge", 0.875, 0.375, 0.1232], ["Ge", 0.625, 0.625, 0.1232], ["Ge", 0.875, 0.875, 0.1232], ["Ge", 0.9997, 0.0018, 0.0825], ["Ge", 0.2505, 0.2544, 0.0788], ["Ge", 0.006, 0.4969, 0.0804], ["Ge", 0.2492, 0.7528, 0.0803], ["Ge", 0.4974, 0.0016, 0.0805], ["Ge", 0.7523, 0.2487, 0.0817], ["Ge", 0.5001, 0.5003, 0.0835], ["Ge", 0.7524, 0.7494, 0.083], ["Ge", 0.1207, 0.3743, 0.0335], ["Ge", 0.3928, 0.1429, 0.0374], ["Ge", 0.1359, 0.8951, 0.0405], ["Ge", 0.3709, 0.6155, 0.0413], ["Ge", 0.6397, 0.3902, 0.044], ["Ge", 0.8689, 0.1165, 0.0405], ["Ge", 0.6197, 0.8655, 0.0424], ["Ge", 0.8987, 0.6446, 0.0434], ["Ge", 0.0042, 0.2173, 0.9956], ["Ge", 0.2398, 0.0462, 0.9988], ["Ge", 0.9952, 0.7915, 0.9995], ["Ge", 0.2757, 0.484, 0.9927], ["Ge", 0.5144, 0.2906, 0.9971], ["Ge", 0.7575, 0.9689, 0.0013], ["Ge", 0.5187, 0.7127, 0.0024], ["Ge", 0.7633, 0.5309, 0.0058], ["O", 0.0539, 0.6348, 0.8634], ["Dy", 0.935, 0.5297, 0.825], ["O", 0.1367, 0.1527, 0.7937], ["O", 0.2558, 0.054, 0.5533], ["O", 0.1449, 0.572, 0.6244], ["Zn", 0.1853, 0.663, 0.4817], ["O", 0.9619, 0.9789, 0.5566], ["Zn", 0.8072, 0.2759, 0.5325], ["Dy", 0.7346, 0.0214, 0.4722], ["Zn", 0.5688, 0.3718, 0.703], ["O", 0.8608, 0.3496, 0.8016], ["N", 0.6868, 0.0071, 0.9542], ["Zn", 0.5558, 0.3637, 0.566], ["O", 0.6875, 0.2634, 0.6892], ["Zn", 0.6597, 0.5114, 0.8557], ["Zn", 0.4019, 0.3368, 0.6401], ["Zn", 0.2418, 0.816, 0.9518], ["O", 0.3304, 0.2845, 0.8845], ["Dy", 0.3659, 0.4093, 0.5042], ["Dy", 0.7659, 0.3258, 0.632], ["Dy", 0.7725, 0.2603, 0.75], ["Dy", 0.2915, 0.4457, 0.7332], ["Zn", 0.9807, 0.642, 0.6437], ["Zn", 0.7814, 0.5685, 0.6861], ["Zn", 0.0266, 0.2898, 0.7879], ["O", 0.6626, 0.6797, 0.592], ["O", 0.2011, 0.0281, 0.8742], ["Zn", 0.9462, 0.7767, 0.7383], ["Zn", 0.9555, 0.1299, 0.6354], ["O", 0.6, 0.35, 0.8387], ["Zn", 0.5747, 0.6699, 0.6387], ["Dy", 0.0719, 0.1216, 0.5318], ["O", 0.7113, 0.1822, 0.8802], ["O", 0.4282, 0.081, 0.8149], ["Dy", 0.0702, 0.138, 0.9113], ["O", 0.3013, 0.0464, 0.7412], ["O", 0.119, 0.7876, 0.5195], ["O", 0.703, 0.8904, 0.5217], ["O", 0.7871, 0.1312, 0.6204], ["O", 0.1178, 0.45, 0.7104], ["O", 0.187, 0.8172, 0.5979], ["Zn", 0.343, 0.117, 0.8648], ["Zn", 0.1316, 0.9981, 0.8185], ["O", 0.7398, 0.113, 0.7897], ["Dy", 0.2627, 0.7196, 0.6464], ["O", 0.5672, 0.0316, 0.5858], ["Dy", 0.2272, 0.1147, 0.6176], ["Zn", 0.0017, 0.8865, 0.5003], ["Dy", 0.5001, 0.9431, 0.9335], ["O", 0.4058, 0.8406, 0.5325], ["O", 0.0804, 0.7528, 0.9562], ["N", 0.4983, 0.8168, 0.7659], ["Zn", 0.0489, 0.8863, 0.6761], ["N", 0.6609, 0.6164, 0.4359], ["O", 0.9516, 0.3031, 0.6531], ["O", 0.971, 0.2777, 0.513], ["O", 0.4919, 0.0904, 0.8925], ["O", 0.4565, 0.2578, 0.5348], ["O", 0.2498, 0.3057, 0.6244], ["O", 0.6482, 0.0981, 0.4159], ["Dy", 0.5025, 0.6874, 0.559], ["Zn", 0.2318, 0.3691, 0.9227], ["Zn", 0.6532, 0.4558, 0.9423], ["N", 0.3447, 0.34, 0.7846], ["O", 0.7772, 0.8327, 0.4458], ["N", 0.8187, 0.4947, 0.9565], ["Zn", 0.3202, 0.1749, 0.7783], ["Dy", 0.0807, 0.3828, 0.6137], ["O", 0.0643, 0.1974, 0.5886], ["Dy", 0.5769, 0.1138, 0.6427], ["Zn", 0.9704, 0.3745, 0.7039], ["O", 0.9155, 0.2342, 0.9505], ["O", 0.4649, 0.4727, 0.4577], ["Dy", 0.6158, 0.0599, 0.8378], ["O", 0.0944, 0.4374, 0.8054], ["N", 0.8665, 0.8654, 0.9832], ["O", 0.3054, 0.7644, 0.4544], ["O", 0.2291, 0.7657, 0.8978], ["N", 0.2553, 0.529, 0.9412], ["Dy", 0.1146, 0.6404, 0.5653], ["O", 0.0138, 0.6622, 0.7777], ["Zn", 0.3135, 0.8822, 0.8649], ["Zn", 0.4143, 0.8648, 0.476], ["O", 0.3844, 0.3707, 0.9797], ["Dy", 0.1824, 0.6844, 0.8119], ["O", 0.7014, 0.8914, 0.8285], ["O", 0.9538, 0.998, 0.9087], ["O", 0.5519, 0.5078, 0.9], ["O", 0.4741, 0.5073, 0.5487], ["O", 0.385, 0.1111, 0.653], ["O", 0.2507, 0.3088, 0.4653], ["N", 0.7162, 0.6209, 0.8159], ["Zn", 0.5045, 0.3615, 0.7945], ["Zn", 0.37, 0.746, 0.739], ["O", 0.7403, 0.3831, 0.5689], ["O", 0.2614, 0.6264, 0.7534], ["O", 0.3173, 0.964, 0.9612], ["N", 0.608, 0.2882, 0.9541], ["Zn", 0.3902, 0.9917, 0.6944], ["Zn", 0.2502, 0.8806, 0.5483], ["Zn", 0.7933, 0.5357, 0.4617], ["Zn", 0.7315, 0.5246, 0.7696], ["Zn", 0.8283, 0.633, 0.9279], ["O", 0.9977, 0.4858, 0.5632], ["Zn", 0.7782, 0.2986, 0.8473], ["O", 0.1976, 0.5314, 0.5175], ["O", 0.4474, 0.7532, 0.9578], ["O", 0.0033, 0.9465, 0.7454], ["Dy", 0.0234, 0.834, 0.8875], ["O", 0.7331, 0.1291, 0.5259], ["O", 0.3371, 0.8262, 0.6917], ["Zn", 0.3893, 0.9409, 0.782], ["O", 0.7868, 0.8241, 0.7499], ["O", 0.8488, 0.5203, 0.6378], ["Zn", 0.8135, 0.9113, 0.9285], ["N", 0.1314, 0.138, 0.9737], ["O", 0.7875, 0.6097, 0.5126], ["Zn", 0.9203, 0.3895, 0.9214], ["N", 0.1263, 0.6401, 0.4303], ["N", 0.9499, 0.4696, 0.4571], ["Dy", 0.7541, 0.0012, 0.5695], ["O", 0.8295, 0.4485, 0.8752], ["O", 0.8376, 0.4741, 0.7275], ["Zn", 0.7656, 0.749, 0.8522], ["O", 0.6218, 0.3979, 0.7565], ["N", 0.1177, 0.1384, 0.438], ["O", 0.5684, 0.9849, 0.6889], ["Dy", 0.4626, 0.0706, 0.5344], ["Zn", 0.0238, 0.8737, 0.5933], ["O", 0.4647, 0.8306, 0.883], ["O", 0.6462, 0.6642, 0.6868], ["O", 0.9655, 0.2306, 0.737], ["Zn", 0.7439, 0.7556, 0.4946], ["O", 0.6294, 0.6086, 0.9854], ["Dy", 0.5262, 0.2866, 0.8947], ["O", 0.254, 0.8668, 0.8118], ["Dy", 0.1035, 0.0889, 0.728], ["Dy", 0.4066, 0.644, 0.9001], ["O", 0.4218, 0.4246, 0.6886], ["O", 0.9979, 0.8987, 0.8293], ["O", 0.5595, 0.311, 0.6218], ["Dy", 0.8132, 0.5756, 0.5733], ["N", 0.0813, 0.0375, 0.6599], ["N", 0.0313, 0.7275, 0.6891], ["Zn", 0.7343, 0.1688, 0.9388], ["Zn", 0.6096, 0.7495, 0.7992], ["Dy", 0.9651, 0.2688, 0.4507], ["N", 0.5047, 0.0003, 0.4682], ["O", 0.4226, 0.6856, 0.6168], ["Zn", 0.1373, 0.6085, 0.9109], ["Dy", 0.2474, 0.3965, 0.8379], ["N", 0.8379, 0.7656, 0.8995], ["N", 0.9469, 0.0112, 0.4706], ["O", 0.309, 0.5728, 0.8479], ["Zn", 0.0303, 0.4547, 0.5082], ["O", 0.081, 0.3364, 0.898], ["Zn", 0.088, 0.6089, 0.7276], ["Dy", 0.8556, 0.9541, 0.7903], ["O", 0.9493, 0.72, 0.5923], ["O", 0.7789, 0.2413, 0.4534], ["Dy", 0.6282, 0.8337, 0.717]]}, "structure_after_r2scan": {"lattice_angstrom": [[11.361, 0.0, 0.0], [0.0, 11.361, 0.0], [0.0, 0.0, 34.568]], "sites_fractional": [["Ge", 0.0254, 0.0137, 0.4223], ["Ge", 0.2256, 0.2387, 0.4168], ["Ge", 0.0191, 0.5335, 0.4114], ["Ge", 0.2416, 0.7269, 0.4063], ["Ge", 0.5084, 0.0193, 0.4146], ["Ge", 0.7329, 0.2251, 0.4034], ["Ge", 0.5367, 0.5285, 0.4164], ["Ge", 0.7286, 0.7401, 0.4053], ["Ge", 0.1224, 0.3772, 0.3717], ["Ge", 0.3719, 0.1359, 0.3744], ["Ge", 0.129, 0.8818, 0.374], ["Ge", 0.3881, 0.6191, 0.3703], ["Ge", 0.6222, 0.3815, 0.3713], ["Ge", 0.8866, 0.1127, 0.3698], ["Ge", 0.6062, 0.8747, 0.3689], ["Ge", 0.8787, 0.6339, 0.3686], ["Ge", 0.0013, 0.2503, 0.3289], ["Ge", 0.2525, 0.0052, 0.3309], ["Ge", 0.0054, 0.7579, 0.3291], ["Ge", 0.2526, 0.4974, 0.3299], ["Ge", 0.4991, 0.2528, 0.3299], ["Ge", 0.7472, 0.9957, 0.3295], ["Ge", 0.4956, 0.7472, 0.3266], ["Ge", 0.7535, 0.5013, 0.3293], ["Ge", 0.125, 0.125, 0.2876], ["Ge", 0.375, 0.375, 0.2876], ["Ge", 0.125, 0.625, 0.2876], ["Ge", 0.375, 0.875, 0.2876], ["Ge", 0.625, 0.125, 0.2876], ["Ge", 0.875, 0.375, 0.2876], ["Ge", 0.625, 0.625, 0.2876], ["Ge", 0.875, 0.875, 0.2876], ["Ge", 0.0, 0.0, 0.2465], ["Ge", 0.25, 0.25, 0.2465], ["Ge", 0.0, 0.5, 0.2465], ["Ge", 0.25, 0.75, 0.2465], ["Ge", 0.5, 0.0, 0.2465], ["Ge", 0.75, 0.25, 0.2465], ["Ge", 0.5, 0.5, 0.2465], ["Ge", 0.75, 0.75, 0.2465], ["Ge", 0.125, 0.375, 0.2054], ["Ge", 0.375, 0.125, 0.2054], ["Ge", 0.125, 0.875, 0.2054], ["Ge", 0.375, 0.625, 0.2054], ["Ge", 0.625, 0.375, 0.2054], ["Ge", 0.875, 0.125, 0.2054], ["Ge", 0.625, 0.875, 0.2054], ["Ge", 0.875, 0.625, 0.2054], ["Ge", 0.0, 0.25, 0.1643], ["Ge", 0.25, 0.0, 0.1643], ["Ge", 0.0, 0.75, 0.1643], ["Ge", 0.25, 0.5, 0.1643], ["Ge", 0.5, 0.25, 0.1643], ["Ge", 0.75, 0.0, 0.1643], ["Ge", 0.5, 0.75, 0.1643], ["Ge", 0.75, 0.5, 0.1643], ["Ge", 0.125, 0.125, 0.1232], ["Ge", 0.375, 0.375, 0.1232], ["Ge", 0.125, 0.625, 0.1232], ["Ge", 0.375, 0.875, 0.1232], ["Ge", 0.625, 0.125, 0.1232], ["Ge", 0.875, 0.375, 0.1232], ["Ge", 0.625, 0.625, 0.1232], ["Ge", 0.875, 0.875, 0.1232], ["Ge", 0.9978, 0.0013, 0.082], ["Ge", 0.2492, 0.2537, 0.0786], ["Ge", 0.0051, 0.4963, 0.0806], ["Ge", 0.2489, 0.7513, 0.0804], ["Ge", 0.4966, 0.9999, 0.0805], ["Ge", 0.7519, 0.2472, 0.0819], ["Ge", 0.5, 0.4995, 0.0833], ["Ge", 0.7507, 0.7494, 0.083], ["Ge", 0.1165, 0.3707, 0.0328], ["Ge", 0.3866, 0.1365, 0.0367], ["Ge", 0.1293, 0.8871, 0.0396], ["Ge", 0.3688, 0.613, 0.0405], ["Ge", 0.6336, 0.3826, 0.0433], ["Ge", 0.8625, 0.1118, 0.0393], ["Ge", 0.6159, 0.8622, 0.0416], ["Ge", 0.8915, 0.6386, 0.043], ["Ge", 0.0005, 0.21, 0.9949], ["Ge", 0.2321, 0.0382, 0.9988], ["Ge", 0.9825, 0.7859, 0.999], ["Ge", 0.2697, 0.4807, 0.9926], ["Ge", 0.5052, 0.2852, 0.9966], ["Ge", 0.7504, 0.9637, 0.9998], ["Ge", 0.5169, 0.7066, 0.0011], ["Ge", 0.7571, 0.5215, 0.0058], ["O", 0.0381, 0.6182, 0.8642], ["Dy", 0.9176, 0.5088, 0.8274], ["O", 0.107, 0.1239, 0.7883], ["O", 0.2391, 0.043, 0.5504], ["O", 0.1394, 0.5601, 0.6256], ["Zn", 0.185, 0.6508, 0.48], ["O", 0.9583, 0.9509, 0.5561], ["Zn", 0.8158, 0.2757, 0.5329], ["Dy", 0.744, 0.0181, 0.4708], ["Zn", 0.5477, 0.3513, 0.7022], ["O", 0.8353, 0.3356, 0.7986], ["N", 0.6742, 0.9997, 0.9531], ["Zn", 0.5462, 0.3532, 0.5645], ["O", 0.6661, 0.2438, 0.687], ["Zn", 0.6412, 0.4991, 0.8542], ["Zn", 0.3816, 0.3071, 0.6394], ["Zn", 0.2131, 0.8197, 0.9493], ["O", 0.3165, 0.2744, 0.8846], ["Dy", 0.3646, 0.403, 0.5013], ["Dy", 0.7504, 0.3171, 0.6321], ["Dy", 0.7509, 0.2409, 0.7475], ["Dy", 0.272, 0.4313, 0.734], ["Zn", 0.9786, 0.6202, 0.6409], ["Zn", 0.8005, 0.579, 0.6869], ["Zn", 0.0034, 0.2696, 0.7851], ["O", 0.6646, 0.6835, 0.5882], ["O", 0.1864, 0.0207, 0.8719], ["Zn", 0.9059, 0.7427, 0.7454], ["Zn", 0.9362, 0.1108, 0.6328], ["O", 0.5804, 0.3384, 0.838], ["Zn", 0.5861, 0.6595, 0.6354], ["Dy", 0.0502, 0.103, 0.528], ["O", 0.692, 0.1662, 0.8783], ["O", 0.4104, 0.0678, 0.8126], ["Dy", 0.058, 0.1316, 0.9107], ["O", 0.28, 0.0331, 0.7378], ["O", 0.1162, 0.7702, 0.5177], ["O", 0.6936, 0.8891, 0.5181], ["O", 0.768, 0.1188, 0.6194], ["O", 0.0983, 0.4261, 0.7123], ["O", 0.1896, 0.8034, 0.5966], ["Zn", 0.3288, 0.109, 0.8637], ["Zn", 0.1161, 0.9814, 0.8189], ["O", 0.7195, 0.0963, 0.7889], ["Dy", 0.2704, 0.7042, 0.6423], ["O", 0.5616, 0.0259, 0.5807], ["Dy", 0.2051, 0.0923, 0.6128], ["Zn", 0.9901, 0.8663, 0.5022], ["Dy", 0.4878, 0.9307, 0.9332], ["O", 0.4001, 0.835, 0.5308], ["O", 0.0621, 0.7432, 0.9543], ["N", 0.481, 0.8007, 0.7638], ["Zn", 0.9935, 0.8524, 0.6816], ["N", 0.6618, 0.619, 0.4348], ["O", 0.9384, 0.2823, 0.6517], ["O", 0.9775, 0.276, 0.5107], ["O", 0.475, 0.0796, 0.8918], ["O", 0.4499, 0.2478, 0.5314], ["O", 0.2301, 0.283, 0.6202], ["O", 0.6496, 0.0959, 0.4162], ["Dy", 0.5017, 0.6817, 0.556], ["Zn", 0.2233, 0.358, 0.9252], ["Zn", 0.642, 0.4519, 0.9414], ["N", 0.3189, 0.3234, 0.7859], ["O", 0.7776, 0.833, 0.4439], ["N", 0.81, 0.4868, 0.9559], ["Zn", 0.2956, 0.1591, 0.7765], ["Dy", 0.0638, 0.3656, 0.6112], ["O", 0.0415, 0.178, 0.5873], ["Dy", 0.5649, 0.101, 0.6386], ["Zn", 0.9503, 0.3533, 0.7026], ["O", 0.9105, 0.2246, 0.9499], ["O", 0.4708, 0.4688, 0.4568], ["Dy", 0.5963, 0.0432, 0.8378], ["O", 0.0702, 0.4091, 0.807], ["N", 0.8605, 0.8646, 0.9799], ["O", 0.308, 0.7535, 0.4534], ["O", 0.2106, 0.7596, 0.8964], ["N", 0.2462, 0.523, 0.9407], ["Dy", 0.1094, 0.634, 0.565], ["O", 0.9901, 0.6359, 0.7799], ["Zn", 0.2987, 0.8734, 0.8636], ["Zn", 0.4142, 0.8581, 0.4739], ["O", 0.3741, 0.3638, 0.9786], ["Dy", 0.1598, 0.6766, 0.8126], ["O", 0.6888, 0.8778, 0.8286], ["O", 0.9399, 0.9922, 0.9025], ["O", 0.536, 0.4997, 0.899], ["O", 0.4746, 0.501, 0.5464], ["O", 0.3662, 0.096, 0.6481], ["O", 0.2479, 0.3181, 0.4598], ["N", 0.7041, 0.6035, 0.8139], ["Zn", 0.4817, 0.3401, 0.7943], ["Zn", 0.3467, 0.7317, 0.7395], ["O", 0.7341, 0.3734, 0.5685], ["O", 0.2332, 0.6147, 0.7525], ["O", 0.3062, 0.952, 0.9606], ["N", 0.5967, 0.2841, 0.9527], ["Zn", 0.3737, 0.9803, 0.6911], ["Zn", 0.2402, 0.8676, 0.5452], ["Zn", 0.7948, 0.5365, 0.4607], ["Zn", 0.7186, 0.4958, 0.7692], ["Zn", 0.8153, 0.6305, 0.9303], ["O", 0.9927, 0.478, 0.5618], ["Zn", 0.7563, 0.2828, 0.8451], ["O", 0.1983, 0.522, 0.5176], ["O", 0.4533, 0.7424, 0.9551], ["O", 0.9745, 0.9179, 0.7398], ["Dy", 0.0043, 0.8202, 0.8865], ["O", 0.7745, 0.1171, 0.5255], ["O", 0.3214, 0.8106, 0.6908], ["Zn", 0.3753, 0.927, 0.7806], ["O", 0.7541, 0.8122, 0.7535], ["O", 0.8387, 0.5017, 0.6358], ["Zn", 0.8006, 0.9095, 0.9258], ["N", 0.1254, 0.1285, 0.9721], ["O", 0.7814, 0.6091, 0.5117], ["Zn", 0.9072, 0.3795, 0.9217], ["N", 0.128, 0.636, 0.428], ["N", 0.9506, 0.4713, 0.4559], ["Dy", 0.7525, 0.987, 0.5677], ["O", 0.8099, 0.4261, 0.8751], ["O", 0.8152, 0.4488, 0.7243], ["Zn", 0.7467, 0.7296, 0.8518], ["O", 0.5995, 0.3756, 0.7557], ["N", 0.1171, 0.1374, 0.4376], ["O", 0.5502, 0.9712, 0.685], ["Dy", 0.4481, 0.0583, 0.5313], ["Zn", 0.0205, 0.8721, 0.6022], ["O", 0.4493, 0.8224, 0.8814], ["O", 0.6455, 0.6538, 0.6849], ["O", 0.9437, 0.2043, 0.7346], ["Zn", 0.7287, 0.7507, 0.4909], ["O", 0.627, 0.6016, 0.9847], ["Dy", 0.5113, 0.2764, 0.8943], ["O", 0.2398, 0.854, 0.8102], ["Dy", 0.0807, 0.0622, 0.7258], ["Dy", 0.3926, 0.6367, 0.8999], ["O", 0.3967, 0.3959, 0.6884], ["O", 0.9874, 0.8705, 0.8258], ["O", 0.5427, 0.297, 0.6199], ["Dy", 0.81, 0.5673, 0.5719], ["N", 0.0466, 0.9851, 0.6513], ["N", 0.9596, 0.6874, 0.6929], ["Zn", 0.7148, 0.1606, 0.9379], ["Zn", 0.6044, 0.7365, 0.7948], ["Dy", 0.9692, 0.2725, 0.4483], ["N", 0.5002, 0.997, 0.4669], ["O", 0.4301, 0.6744, 0.6146], ["Zn", 0.1226, 0.6, 0.9126], ["Dy", 0.2257, 0.3887, 0.8404], ["N", 0.8197, 0.7571, 0.8986], ["N", 0.9548, 0.9978, 0.471], ["O", 0.2892, 0.566, 0.8469], ["Zn", 0.0357, 0.4499, 0.5063], ["O", 0.0731, 0.3304, 0.8976], ["Zn", 0.0589, 0.5844, 0.7284], ["Dy", 0.8375, 0.9417, 0.791], ["O", 0.9473, 0.7106, 0.593], ["O", 0.7846, 0.2359, 0.4526], ["Dy", 0.6063, 0.8194, 0.7142]]}, "definitions": "The barrier for holes is the channel's valence edge less the insulator's, and that for electrons is the insulator's conduction edge less the channel's. By our own rule, the glass's valence edge passes over one filled level for every 20 anions, which in oxides usually puts it 0.2 to 0.7 eV under the highest, and with nitrogen can put it further. Its conduction edge passes over up to as many empty levels that are spread over fewer than ten atoms.", "run_times": ["r²SCAN and HSE06 on the channel's crystal in our DFT code (8 atoms): 44 s on 16 vCPUs (Intel Xeon).", "melt, quench and vibrations of the glass with PET-MAD, 6 runs (115 atoms): 954 to 3,146 s each on 4 vCPUs (AMD EPYC, Intel Xeon).", "r²SCAN relaxation of the glass in our DFT code, 6 runs (115 atoms): 404 to 1,862 s each on 16 vCPUs (Intel Xeon).", "levels of the glass in our DFT code, once with HSE06 and twice with dielectric-dependent PBE0, 6 runs (115 atoms): 347 to 795 s each on 16 vCPUs (AMD EPYC, Intel Xeon).", "melt and quench of the insulator on the channel with PET-MAD, 10 runs (249 atoms): 669 to 1,585 s each on 16 vCPUs (AMD EPYC, Intel Xeon).", "r²SCAN relaxation of the stack in our DFT code, 10 runs (249 atoms): 342 to 769 s each on 16 vCPUs (AMD EPYC, Intel Xeon)."]}